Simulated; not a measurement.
{"material": "amorphous SiO₂/largely crystalline HfO₂ with an oxide layer of 75% Cs and 25% Mg", "family": "dipole layers between amorphous silica and largely crystalline hafnia", "design": {"dopant": "Cs", "codopant": "Mg", "share": 25}, "added_cations_1e14_per_cm2": {"Cs": 5.44, "Mg": 1.81}, "method": "Learned potentials made this structure. NEP89 quenched the two films, and PET-MAD relaxed them, and then, with every mass set to 25 u, melted the middle of the stack at 5000 K, held it at 3200 K for 4.5 ps, cooled it to 1400 K in 9 ps and then to 100 K, and relaxed it. r²SCAN at 500 eV (PAW, Γ point, dipole correction) then relaxed it for up to 12 steps, towards 0.12 eV/Å. Atoms tagged 0 stayed where the potentials put them, and those tagged 2 moved as one body. The undoped stacks' and crystalline oxides' values were calculated beforehand in the DFT code, with the same PAW files. A threshold shift is the vacuum step of a blank, which is the same stack with a layer of HfO₂, less this stack's.", "check_against_measurements": "This method missed its check: for six elements, differences between mean shifts were 0.32 V off, where 0.25 was allowed and predicting no change gives 0.44. That supports a large change's direction, and not its size. The other quantities are unchecked. No measured shift was compared for Cs.", "limits": "There is no silicon channel, gate metal or fixed charge, and the layer was put at the interface by hand. The potentials have no explicit long-range electrostatics. PET-MAD's energies favour large dipoles more than r²SCAN's do, so it probably exaggerates differences between layers. The slab's free faces can set its gap. The melt's height is fixed by an assumed volume for each oxide, which the added thickness mostly repeats.", "note": "This is one small glass. Its step scatters from glass to glass by 0.6 to 1.2 V, depending on the layer, so only the mean of many is a prediction. A state's shares are as the DFT code divides it among the atoms, and another division would give other shares.", "zero_of_the_shifts": "The blank only adds HfO₂ to HfO₂, which should shift nothing, yet its vacuum step lies 0.26 ± 0.05 V from that of the stack with no layer, for an unknown cause. So the zero of these shifts is unsure by about that much, and those from the blank were mostly more negative than the measured ones.", "threshold_shift_of_all_cells_V": {"mean": -1.752, "standard_error": 0.116, "cells": 122, "mean_from_the_stack_with_no_layer": -1.481}, "r2SCAN": {"vacuum_step_hafnia_less_silica_eV": 0.59, "slab_gap_eV": 2.345, "highest_filled_state_shares": {"Si": 0.0, "O": 0.95, "Hf": 0.03, "Cs": 0.02, "Mg": 0.0}, "lowest_empty_state_shares": {"Si": 0.24, "O": 0.63, "Hf": 0.0, "Cs": 0.03, "Mg": 0.1}, "threshold_shift_V": -2.431, "largest_force_left_eV_per_angstrom": 0.112, "dopants": {"Cs": {"effective_coordination_number": 4.94, "oxygen_bond_angstrom": 3.044, "share_of_its_oxygens_on_Si": 0.36, "share_of_its_oxygens_on_Hf": 0.64}, "Mg": {"effective_coordination_number": 3.01, "oxygen_bond_angstrom": 1.928, "share_of_its_oxygens_on_Si": 0.5, "share_of_its_oxygens_on_Hf": 0.5}}, "Si_O_Si_bridges": 46, "oxygens_on_one_Si": 4, "O_O_bonds": 0}, "structure_from_the_learned_potentials": {"cell_angstrom": [10.5, 10.5, 30.0], "elements": "Si O O O O Si Si O O O Si O Si O O Si Si O Si Si O O O O O O O Si O O Si O O O O O O O Si O Si Si O O Si O Si O O O O Si O O O O Si O O O Si O O Si O O Si O O Si Si Si O O O O Hf O O Hf Hf O O O O O Hf O O O O O Hf O O O Hf O O O O O O Hf O O Hf Hf Hf O O O O O Hf O O Hf Hf Hf O O Hf O O Hf O O O O Hf Hf O O Hf O Hf O Hf Hf O Hf Hf O Cs Cs Mg Mg Cs Cs O O Cs O O Cs O", "tags": "1111101001001000110101010100110100111100100110101001001000011110010110111121112112111211121211222122111121221212211111122222212121221122221222221111111111111", "positions_angstrom": [[0.062, 3.102, 11.865], [6.212, 6.529, 11.335], [1.78, 8.444, 11.02], [8.402, 0.078, 13.514], [10.12, 4.401, 12.781], [1.683, 9.349, 5.938], [9.189, 6.826, 9.579], [3.358, 4.165, 8.534], [4.925, 0.256, 5.695], [8.344, 7.916, 10.443], [9.61, 0.079, 6.122], [5.833, 0.377, 8.162], [2.877, 1.94, 11.519], [0.012, 7.313, 8.814], [5.95, 8.423, 5.366], [5.747, 9.278, 8.432], [8.355, 2.439, 10.038], [3.946, 2.298, 12.637], [7.364, 8.308, 6.21], [6.865, 10.006, 13.664], [2.105, 6.207, 7.781], [4.805, 1.982, 15.186], [8.967, 1.576, 5.944], [10.076, 1.861, 12.781], [4.511, 8.769, 7.487], [5.373, 8.618, 9.922], [7.072, 8.589, 7.793], [4.584, 9.181, 5.893], [8.379, 1.009, 10.914], [2.304, 0.439, 11.898], [1.116, 0.447, 8.243], [5.956, 0.761, 13.135], [8.209, 4.13, 6.634], [3.106, 8.949, 5.215], [0.868, 6.661, 12.61], [1.666, 3.03, 11.692], [7.245, 3.454, 10.493], [6.843, 8.797, 12.483], [8.014, 2.541, 6.866], [8.266, 6.064, 8.535], [9.959, 5.911, 12.238], [0.682, 6.831, 7.41], [0.907, 7.991, 6.331], [10.315, 9.903, 11.941], [7.513, 7.546, 11.792], [1.533, 2.036, 8.228], [9.221, 0.583, 12.237], [8.243, 2.182, 8.438], [1.884, 5.729, 10.481], [2.145, 10.183, 7.25], [6.48, 2.259, 6.458], [1.238, 9.936, 11.197], [10.131, 0.107, 7.68], [10.202, 5.732, 6.754], [6.505, 9.374, 15.039], [7.892, 6.78, 6.041], [8.597, 5.654, 6.985], [3.987, 2.076, 7.268], [8.492, 9.428, 5.803], [9.72, 5.77, 10.665], [5.26, 2.174, 13.677], [4.135, 6.297, 9.462], [9.868, 3.024, 10.414], [5.31, 1.259, 6.899], [0.48, 10.253, 5.244], [3.433, 2.014, 9.984], [3.064, 2.584, 8.466], [1.071, 10.491, 9.737], [8.554, 6.65, 12.753], [2.675, 5.5, 9.101], [4.827, 7.209, 10.584], [2.083, 6.968, 11.555], [2.32, 8.167, 19.523], [3.421, 5.979, 17.695], [1.955, 9.349, 22.971], [2.22, 7.12, 15.316], [2.376, 7.527, 17.145], [1.931, 0.279, 19.042], [8.954, 9.349, 22.97], [3.768, 9.72, 19.051], [1.8, 6.569, 20.657], [3.705, 9.022, 24.784], [4.964, 8.48, 19.914], [0.475, 8.3, 17.566], [0.25, 0.1, 21.173], [1.951, 1.376, 22.77], [10.42, 4.132, 19.146], [7.429, 7.907, 20.509], [3.401, 2.806, 20.491], [5.454, 4.097, 22.97], [9.33, 0.045, 18.966], [8.955, 4.1, 22.973], [5.69, 6.849, 20.646], [3.715, 3.231, 17.674], [3.704, 1.33, 24.724], [0.203, 6.582, 24.735], [3.706, 10.461, 23.253], [6.756, 3.484, 17.214], [7.204, 6.58, 24.729], [1.955, 4.1, 22.968], [8.892, 5.589, 18.936], [7.157, 0.692, 21.017], [3.722, 0.219, 21.097], [5.31, 1.576, 20.587], [0.207, 3.771, 24.783], [5.7, 5.762, 18.946], [5.454, 7.876, 24.36], [0.203, 10.463, 23.254], [7.165, 4.283, 18.916], [7.203, 3.771, 24.785], [8.576, 2.934, 19.507], [0.203, 9.024, 24.783], [8.952, 1.377, 22.773], [5.106, 0.779, 18.725], [3.829, 4.507, 19.056], [3.733, 5.808, 21.034], [0.357, 2.54, 20.334], [9.067, 1.26, 20.517], [8.878, 6.649, 20.704], [8.954, 7.877, 24.361], [8.955, 6.628, 22.776], [3.706, 6.58, 24.732], [5.454, 2.625, 24.36], [5.452, 1.376, 22.774], [0.204, 1.33, 24.726], [1.986, 1.485, 20.686], [7.202, 9.022, 24.784], [7.253, 5.365, 21.163], [5.452, 6.624, 22.776], [1.764, 5.044, 19.354], [8.954, 2.625, 24.359], [1.953, 7.878, 24.364], [0.107, 5.379, 21.183], [5.713, 3.352, 19.888], [0.205, 5.215, 23.261], [5.455, 9.347, 22.968], [3.705, 5.214, 23.259], [7.205, 1.329, 24.731], [0.443, 9.352, 19.237], [7.205, 5.212, 23.258], [1.953, 6.628, 22.779], [1.954, 2.625, 24.356], [7.206, 10.463, 23.257], [3.704, 3.771, 24.784], [7.106, 9.004, 17.823], [2.188, 3.877, 15.406], [6.384, 4.411, 11.781], [5.197, 2.221, 17.099], [3.491, 9.666, 14.436], [9.653, 6.308, 15.945], [3.714, 7.127, 11.837], [6.053, 3.552, 13.392], [5.441, 5.826, 15.629], [0.015, 7.846, 20.507], [0.023, 3.805, 17.304], [8.981, 1.64, 16.354], [3.673, 9.037, 17.205]]}, "structure_after_r2SCAN": {"cell_angstrom": [10.5, 10.5, 30.0], "elements": "Si O O O O Si Si O O O Si O Si O O Si Si O Si Si O O O O O O O Si O O Si O O O O O O O Si O Si Si O O Si O Si O O O O Si O O O O Si O O O Si O O Si O O Si O O Si Si Si O O O O Hf O O Hf Hf O O O O O Hf O O O O O Hf O O O Hf O O O O O O Hf O O Hf Hf Hf O O O O O Hf O O Hf Hf Hf O O Hf O O Hf O O O O Hf Hf O O Hf O Hf O Hf Hf O Hf Hf O Cs Cs Mg Mg Cs Cs O O Cs O O Cs O", "tags": "1111101001001000110101010100110100111100100110101001001000011110010110111121112112111211121211222122111121221212211111122222212121221122221222221111111111111", "positions_angstrom": [[0.082, 3.069, 11.853], [6.21, 6.501, 11.321], [1.79, 8.431, 10.99], [8.376, 0.035, 13.494], [10.114, 4.371, 12.747], [1.683, 9.349, 5.938], [9.192, 6.816, 9.59], [3.358, 4.165, 8.534], [4.925, 0.256, 5.695], [8.335, 7.901, 10.437], [9.61, 0.079, 6.122], [5.833, 0.377, 8.162], [2.914, 1.925, 11.52], [0.012, 7.313, 8.814], [5.95, 8.423, 5.366], [5.747, 9.278, 8.432], [8.373, 2.418, 10.05], [4.022, 2.298, 12.591], [7.364, 8.308, 6.21], [6.859, 9.923, 13.699], [2.105, 6.207, 7.781], [4.646, 2.01, 15.244], [8.967, 1.576, 5.944], [10.083, 1.832, 12.761], [4.511, 8.769, 7.487], [5.37, 8.605, 9.91], [7.072, 8.589, 7.793], [4.584, 9.181, 5.893], [8.396, 0.98, 10.898], [2.341, 0.42, 11.874], [1.116, 0.447, 8.243], [5.896, 0.682, 13.302], [8.209, 4.13, 6.634], [3.106, 8.949, 5.215], [0.873, 6.638, 12.59], [1.688, 3.002, 11.681], [7.273, 3.437, 10.528], [6.82, 8.786, 12.442], [8.014, 2.541, 6.866], [8.266, 6.064, 8.535], [9.96, 5.892, 12.241], [0.682, 6.831, 7.41], [0.907, 7.991, 6.331], [10.329, 9.886, 11.928], [7.499, 7.523, 11.786], [1.533, 2.036, 8.228], [9.221, 0.55, 12.242], [8.243, 2.182, 8.438], [1.877, 5.722, 10.468], [2.145, 10.183, 7.25], [6.48, 2.259, 6.458], [1.254, 9.925, 11.194], [10.131, 0.107, 7.68], [10.202, 5.732, 6.754], [6.568, 9.165, 15.03], [7.892, 6.78, 6.041], [8.597, 5.654, 6.985], [3.987, 2.076, 7.268], [8.492, 9.428, 5.803], [9.727, 5.756, 10.661], [5.226, 2.14, 13.771], [4.13, 6.302, 9.447], [9.893, 2.994, 10.394], [5.31, 1.259, 6.899], [0.48, 10.253, 5.244], [3.445, 1.999, 9.968], [3.064, 2.584, 8.466], [1.085, 10.48, 9.728], [8.542, 6.62, 12.731], [2.675, 5.5, 9.101], [4.831, 7.189, 10.586], [2.078, 6.96, 11.542], [1.628, 8.565, 19.567], [2.696, 6.38, 17.75], [1.272, 9.766, 23.031], [1.551, 7.527, 15.348], [1.673, 7.933, 17.182], [1.256, 0.674, 19.089], [8.271, 9.766, 23.029], [3.078, 10.102, 19.112], [1.12, 6.957, 20.711], [3.022, 9.44, 24.844], [4.26, 8.848, 19.969], [-0.215, 8.721, 17.612], [-0.426, 0.487, 21.218], [1.268, 1.793, 22.829], [9.739, 4.53, 19.233], [6.733, 8.288, 20.539], [2.69, 3.186, 20.425], [4.771, 4.514, 23.03], [8.659, 0.474, 19.01], [8.272, 4.518, 23.033], [4.994, 7.226, 20.71], [3.236, 3.706, 17.587], [3.021, 1.747, 24.784], [-0.48, 6.999, 24.794], [3.023, 10.879, 23.313], [6.189, 3.863, 17.321], [6.522, 6.998, 24.789], [1.272, 4.518, 23.028], [8.21, 5.986, 19.004], [6.48, 1.071, 21.069], [3.047, 0.616, 21.142], [4.649, 1.941, 20.648], [-0.476, 4.188, 24.843], [4.999, 6.127, 19.0], [4.771, 8.294, 24.42], [-0.48, 10.881, 23.314], [6.501, 4.678, 19.039], [6.52, 4.188, 24.845], [7.902, 3.351, 19.642], [-0.48, 9.442, 24.843], [8.269, 1.794, 22.833], [4.451, 1.144, 18.774], [3.161, 4.879, 19.089], [3.054, 6.198, 21.076], [-0.316, 2.926, 20.389], [8.395, 1.655, 20.588], [8.197, 7.06, 20.769], [8.271, 8.294, 24.42], [8.272, 7.045, 22.835], [3.023, 6.998, 24.792], [4.771, 3.042, 24.419], [4.769, 1.793, 22.833], [-0.479, 1.748, 24.786], [1.304, 1.867, 20.746], [6.52, 9.439, 24.844], [6.569, 5.76, 21.209], [4.769, 7.041, 22.836], [1.096, 5.421, 19.421], [8.271, 3.043, 24.419], [1.27, 8.295, 24.423], [-0.577, 5.782, 21.231], [5.037, 3.72, 19.97], [-0.478, 5.633, 23.32], [4.772, 9.764, 23.027], [3.022, 5.632, 23.318], [6.522, 1.747, 24.79], [-0.242, 9.76, 19.296], [6.522, 5.63, 23.318], [1.27, 7.045, 22.838], [1.272, 3.043, 24.415], [6.523, 10.881, 23.316], [3.021, 4.189, 24.843], [6.417, 9.457, 17.934], [1.469, 4.309, 15.563], [6.453, 4.334, 11.9], [4.672, 2.545, 17.189], [3.38, 9.675, 14.491], [8.804, 6.855, 16.032], [3.71, 7.102, 11.828], [6.149, 3.434, 13.496], [4.791, 6.007, 15.816], [-0.672, 8.236, 20.54], [-0.634, 4.196, 17.388], [8.344, 2.076, 16.329], [2.996, 9.429, 17.25]]}, "run_times": ["melt and quench of 2 cells with the learned potential PET-MAD, 64 runs (157 atoms): 2,923 to 5,324 s each on 4 vCPUs (AMD EPYC, Intel Xeon).", "r²SCAN relaxation, 126 runs (157 atoms): 111 to 1,093 s each on 16 vCPUs (AMD EPYC, Intel Xeon).", "HSE06 single point, 4 runs (157 atoms): 379 to 848 s each on 16 vCPUs (AMD EPYC, Intel Xeon)."]}